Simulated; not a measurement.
{"material": "amorphous Si₉₁La₉ oxide", "nominal_atomic_percent": {"La": 3.05, "O": 66.16, "Si": 30.8}, "how_its_cells_were_made": "The learned potential PET-MAD-S 1.6 cooled 6 melts of about 100 atoms (starting temperature 4000 to 4400 K) at 88 to 97 K/ps, with its pressure corrected to DFT's, to 45% of their starting temperature, and then to 300 K in a few ps. VASP, in r²SCAN+rVV10 without spin, then relaxed each glass's atoms and volume at 0 K. Springs kept the hot anions from pairing. So fast a quench leaves more disorder than a real glass has, and the composition may really crystallise or unmix.", "cell": "Number 4 of 6. One cell's values scatter about the glass's.", "atoms_in_the_cell": {"La": 2, "O": 65, "Si": 31}, "structure": {"method": "A learned potential's quench, last relaxed in r²SCAN+rVV10 by our DFT code.", "cubic_cell_side_angstrom": 11.06, "positions_angstrom": {"La": [[7.77, 0.78, 5.78], [9.61, 8.48, 6.51]], "O": [[0.42, 6.9, 7.82], [0.81, 11.04, 8.42], [7.61, 10.12, 9.17], [4.01, 1.29, 3.11], [5.07, 10.16, 9.67], [3.78, 2.72, 0.91], [0.22, 3.6, 3.97], [1.6, 5.97, 1.78], [9.95, 5.87, 3.97], [3.18, 6.68, 3.92], [0.96, 1.77, 0.82], [5.32, 1.74, 10.2], [5.52, 3.4, 2.77], [2.77, 6.84, 6.42], [4.32, 0.85, 5.58], [3.84, 3.94, 9.6], [8.31, 8.67, 0.24], [5.37, 11.01, 1.09], [9.36, 4.08, 5.73], [0.36, 6.73, 10.58], [7.52, 9.05, 5.65], [3.11, 0.38, 10.68], [7.39, 2.35, 4.25], [1.02, 1.2, 4.02], [5.89, 10.37, 7.07], [2.43, 6.06, 9.09], [0.74, 4.23, 0.03], [0.72, 5.31, 5.81], [1.63, 2.33, 9.53], [9.16, 4.12, 8.25], [10.15, 2.41, 9.93], [5.71, 4.3, 0.23], [8.63, 1.54, 7.74], [4.96, 8.05, 5.55], [7.66, 10.78, 2.47], [10.02, 5.52, 1.4], [7.9, 4.6, 2.78], [5.52, 10.42, 3.77], [2.33, 10.88, 1.94], [2.75, 1.41, 7.5], [4.68, 6.45, 10.19], [0.72, 10.43, 11.03], [9.86, 10.96, 5.08], [4.79, 5.52, 7.81], [7.8, 2.22, 1.66], [6.18, 8.21, 7.96], [6.79, 6.55, 0.63], [0.47, 7.96, 5.51], [1.53, 8.65, 9.28], [0.44, 9.82, 3.33], [10.02, 9.49, 9.43], [4.26, 6.22, 1.64], [4.89, 5.41, 5.33], [8.39, 7.24, 2.5], [2.49, 8.35, 2.16], [6.23, 8.68, 1.93], [2.64, 3.39, 3.04], [2.43, 2.86, 5.45], [2.98, 10.04, 4.21], [4.74, 3.11, 6.72], [8.85, 0.18, 0.19], [8.76, 6.43, 6.87], [0.07, 2.32, 7.49], [6.98, 4.43, 6.75], [9.95, 0.83, 2.56]], "Si": [[3.92, 5.49, 9.14], [4.13, 0.1, 4.18], [9.03, 5.76, 2.65], [10.59, 4.72, 4.9], [10.8, 0.18, 3.81], [8.55, 4.86, 6.93], [9.7, 2.57, 8.33], [0.55, 9.91, 9.53], [0.53, 2.72, 10.64], [6.15, 10.24, 2.29], [1.8, 0.4, 0.58], [5.39, 4.59, 6.64], [2.0, 9.68, 2.95], [4.04, 2.76, 2.5], [7.16, 3.14, 2.89], [8.71, 9.91, 10.34], [3.56, 2.09, 6.31], [1.19, 7.06, 9.24], [4.72, 0.31, 10.7], [1.57, 2.73, 4.09], [5.35, 5.87, 0.48], [6.16, 9.73, 8.59], [4.7, 3.16, 10.72], [3.97, 6.76, 5.32], [8.6, 0.8, 1.69], [6.12, 8.8, 6.39], [0.42, 5.63, 0.73], [1.3, 1.52, 8.18], [2.89, 6.78, 2.34], [7.46, 7.82, 1.32], [1.15, 6.78, 6.32]]}}, "density": {"method": "The volume that VASP's r²SCAN+rVV10 gave after the learned potential's quench.", "known_error": "It was 4% from the measured density (root mean square) in 45 oxide glasses and dense films.", "g_per_cm3": 2.69}, "thermal_conductivity": {"method": "Calculated by the harmonic theory of Allen and Feldman, in r²SCAN+rVV10 without spin, by our plane-wave PAW DFT code. That relaxed the cell's atoms again at its volume, to 0.003 eV/Å, and found its force constants by perturbation theory, at 500 eV and Γ. They were interpolated to 4×4×4 wavevectors, with the long-ranged forces of the Born charges. A mode's diffusivity sums its couplings to the others by the heat flux, and we gave that sum's delta function a Gaussian's standard deviation of 1.5 meV, which is four spacings of the lower half of the modes. The modes have Bose–Einstein statistics, and the structure is frozen at every temperature. Anharmonicity, the long free paths of sound waves, any electrons' heat and a film's interfaces are left out.", "known_error": "It usually reads low, and it failed its check on films. For about 55 bulk oxide glasses at room temperature, it gave a median 0.8 of the measured value, and 0.65 to 1.1 for eight in ten. About a quarter of those were measured as diffusivities, which we multiplied by our own heat capacities. For 19 oxide and nitride films the median was 0.8 too, but that range was 0.5 to 1.6, and it predicted the changes between one laboratory's films no better than assuming none. In–Zn and In–Ga–Zn oxides read 0.45 to 0.75, and no oxide of Hf or Zr could be checked. Other temperatures are nearly unchecked, and the cold values can be much lower still, as Si₃N₄'s was at 100 K.", "at_300_k_w_per_m_k": 1.05, "along_x_y_and_z_at_300_k_w_per_m_k": [1.17, 1.06, 0.909], "by_temperature_w_per_m_k": {"100 K": 0.528, "150 K": 0.729, "200 K": 0.869, "250 K": 0.97, "300 K": 1.05, "400 K": 1.15, "500 K": 1.22, "600 K": 1.26}}, "dielectric_response": {"method": "Perturbation theory in r²SCAN+rVV10 by our DFT code, on a shifted 2×2×2 mesh, with the ions' part from the harmonic modes at Γ. One soft mode can dominate that part in a cell.", "known_error": "These weren't themselves checked against measurements. In 356 oxide cells both constants were a median 2% above those of a method in VASP, whose static constant erred by about 25% against measured oxides. That one was 1.6 to 1.8 times too high for five of nine films with much La or Zr, and only 0.4 to 0.6 of the four highest measured constants, those of Nb₂O₅, SrTa₂O₆, LaLuO₃ and a bismuth borate.", "electronic_dielectric_constant": 2.38, "static_dielectric_constant": 5.13, "mean_born_charges_e": {"La": 3.72, "O": -1.68, "Si": 3.27}}, "run_times": ["r²SCAN+rVV10 relaxation, perturbation theory with a field and Allen–Feldman sums in our DFT code (98 atoms): 449 s on 16 vCPUs (AMD EPYC)."]}